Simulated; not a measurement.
{"formula": "YAg2ScS4", "space_group": "P2/m", "property": "orbital make-up of the electronic states", "method": {"name": "r²SCAN, with Löwdin's projections of the states", "program": "our DFT code", "known_error": "In our tests on 61 crystals, our DFT code and VASP agreed within 0.05 eV on a centre and 1 point on a share nine times in ten, but another choice of orbitals often changes a share by 10 to 60% of itself, and typically moves a centre by 0.1 eV, or by 0.3 for an early metal's d and 0.7 for a metal's p."}, "notes": ["Our DFT code projects the states on free atoms' orbitals, made orthogonal by Löwdin's method, and our own script averages over energy, so counts and shares are approximate.", "A shell's centre is the mean energy of the middle 80% of its filled states, over all its element's atoms, and its marks are the means around their 10% and 90% points. Its count includes its share of the bonds, so a formally empty shell has one too.", "The shares of the highest filled and the lowest empty state are means over any states that are degenerate with them. Those within 0.3 eV can differ, since a flatter band nearby can outweigh that state.", "The rest of the states lies in shells that aren't named, such as most elements' outer s, or in no orbital, as between the atoms. Most metals' empty p shells aren't projected on, so their neighbours' counts and shares take in part of that weight.", "The d shells of Y and Sc are wide enough to take in part of the neighbours' states, so their weight in the filled states can be too high.", "The remaining notes are on the crystal's structure and ground state.", "r²SCAN puts Cu's and Ag's filled d levels too high, so such a compound's gap is typically 0.6 to 1.1 eV too narrow, and can close."], "structure": {"cell": {"a": 6.747, "b": 3.89, "c": 6.716, "beta": 111.45}, "sites": [["Ag", "1a", 0, 0, 0], ["Ag", "1e", 0.5, 0.5, 0], ["Y", "1f", 0, 0.5, 0.5], ["Sc", "1g", 0.5, 0, 0.5], ["S", "2m", 0.2641, 0, 0.7333], ["S", "2n", 0.2598, 0.5, 0.269]], "relaxed_in": "r²SCAN", "starting_structure": "a calculated one from the Alexandria database"}, "values": {"filled_shells": {"Ag 4d": {"electrons_per_atom": 9.9, "centre_eV": -2.96, "lower_mark_eV": -4.1, "upper_mark_eV": -1.2}, "Y 4d": {"electrons_per_atom": 1.8, "centre_eV": null, "lower_mark_eV": null, "upper_mark_eV": -1.1}, "Sc 3d": {"electrons_per_atom": 1.6, "centre_eV": null, "lower_mark_eV": null, "upper_mark_eV": -1.0}, "S 3p": {"electrons_per_atom": 4.9, "centre_eV": -2.79, "lower_mark_eV": -4.5, "upper_mark_eV": -0.7}}, "shares_within_0.3_eV_of_the_valence_band_top_percent": {"S 3p": 66, "Ag 4d": 27, "Sc 3d": 2, "Y 4d": 2, "the rest": 4}, "shares_within_0.3_eV_of_the_conduction_band_bottom_percent": {"Sc 3d": 67, "Y 4d": 15, "S 3p": 8, "Ag 4d": 2, "the rest": 9}, "shares_of_the_highest_filled_state_percent": {"S 3p": 74, "Ag 4d": 24, "the rest": 2}, "shares_of_the_lowest_empty_state_percent": {"Sc 3d": 60, "Y 4d": 23, "S 3p": 10, "the rest": 7}}, "ground_state": {"method": "r²SCAN", "program": "our DFT code", "energy_above_hull_meV_per_atom": 45, "magnetic_order": "none"}, "notes_on_the_results": {"notes": ["Part of Y 4d lies far down, among the s bands, which pull its lower mark down to −12.5 eV, and can pull its centre too, which comes out at −4.15 eV, so neither is given as a value.", "Part of Sc 3d lies far down, among the s bands, which pull its lower mark down to −9.2 eV, and can pull its centre too, which comes out at −3.11 eV, so neither is given as a value.", "Energies are from the valence-band top, and states are counted down to −12 eV, or −17 for Y 4d, Sc 3d and S 3p. A shell may have gaps between its marks, so its centre is a mean and needn't be a level. Weight in a distant band can pull a mark far out, and the centre too."]}, "run_times": {"this_property": ["Our DFT code, r²SCAN single point with density of states (8 atoms, 112 k-points, 1,134-point k-mesh for the density of states): 15 s on 16 vCPUs (AMD EPYC)."]}}